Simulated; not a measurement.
{"subject": "Diffusion of one Sn adatom on monolayer 1T-HfS₂", "series": ["Adatoms on monolayer 1T-HfS₂, in which the adatom changes", "Sn adatoms on free-standing monolayers, in which the monolayer changes"], "substrate": "The cell has Hf₁₆S₃₂ and one adatom, in 14.53 × 14.53 Å at 60°, and is 18.4 Å high. The sheet is free-standing, with no atom held, and its unstrained r²SCAN+rVV10 lattice constant is 3.634 Å. The clean slab was relaxed in each semilocal method, also from one random shake, which found nothing lower by over 0.02 eV.", "method": {"r²SCAN+rVV10": "Plane-wave PAW in the DFT code, with a cutoff of 450 eV (the middle of a smooth one), 2 × 2 k-points centred on Γ, Gaussian smearing of 0.01 eV extrapolated to zero, and a dipole correction. Spin is collinear, with a free moment. Each site and saddle is converged to 0.03 eV/Å on DFT's own forces, and each saddle's DFT curvature along its path is negative or nearly zero, unless a doubt says otherwise. Forces had an SCF tolerance of 1e-6 eV an atom, which is looser than the default. Each energy had the default, and the program's search for lower electronic states.", "rev-vdW-DF2": "Converged in the same way at its own lattice constant (-0.1%), with a cutoff of 420 eV. Its points began at r²SCAN+rVV10's, and it had no search of its own for other sites or paths.", "PBEsol": "Converged in the same way at its own lattice constant (-1.0%), with a cutoff of 420 eV. Its points began at r²SCAN+rVV10's, and it had no search of its own for other sites or paths.", "HSE06+D3(BJ)": "Single points on r²SCAN+rVV10's structures, at 420 eV, with the search for lower electronic states. D3 has its published weights, under which its coefficients can jump along a path, so the barriers are HSE06's without it. Only each route's highest saddle was repeated.", "search": "The learned potential PET-MAD-S v1.6.0 and then PET-OMat-S v1.0.0, corrected to this case's 18 r²SCAN+rVV10 points, proposed the structures. From 8 unlike places it found 2 sites and traced 2 paths between sites. Exchange with the surface's atoms isn't covered. Every energy here is DFT's, but which sites a saddle joins, and the stability of each point in other directions, rest on that corrected potential.", "left_out": "The energies have no zero-point or thermal part, and no spin–orbit coupling. The cell is neutral, and the surface has no defects but those named."}, "known_errors": ["Against 87 measured barriers on flat faces, mostly of metals, r²SCAN+rVV10's median error is 26% (0.08 eV), more often too high than too low, which misses our mark of 20%. Between cases that share an adatom or a substrate and differ by over 0.1 eV, it has the right order in 169 of 186 pairs, with a mean error of 47% of the mean difference. The measurements have errors too, and those of different laboratories sometimes differ severalfold. Only 9 of them aren't on metals (Ge(001), Si(001), TiO2(110), graphene), and there the median error is 31% (0.09 eV), or 26% in PBEsol.", "Against 26 measured adsorption energies of metal atoms, nearly all on metals, r²SCAN+rVV10's median error is 26% (0.53 eV; always guessing the measured median gives 15%), and it binds too strongly in 21. That misses our mark of 10%.", "A harder search from other starts, begun on another potential, was made for 10 random cases of this sort. It changed 1 of 8 barriers by over 0.03 eV (+0.03 eV), and 1 more had a value in only one of the searches. Rearranged structures are only met by chance, and it met one over 0.1 eV below the usual search's lowest in none of those cases. In one its lowest site was 0.4 eV (15%) higher.", "In 5 random cases on sheets, a wider cell changed barriers by a mean of 0.01 eV (2% of their mean size) and at most 0.02 eV, and adsorption energies by a mean of 0.03 eV (1% of their mean size) and at most 0.08 eV. In 1 case the larger cell gave no barrier."], "meanings": "An adsorption energy is from the clean slab and the free atom, and is negative where the atom binds. A barrier for hopping is the highest saddle on the lowest route that was found from the adatom's lowest site to a copy of it, less that site's energy. A structure counts as rearranged, and not as a site, if an atom of the slab has left its place, or if the adatom lies over 2 Å below where it would touch the slab from above (by covalent radii).", "doubts": ["Some of these results are doubtful; see the notes after them."], "energies_eV": {"barrier for hopping, in the easiest direction": {"r²SCAN+rVV10": 0.407, "rev-vdW-DF2": 0.397, "PBEsol": 0.446, "HSE06": 0.388}, "adsorption energy": {"r²SCAN+rVV10": -1.99, "rev-vdW-DF2": -2.325, "PBEsol": -2.678, "HSE06+D3(BJ)": -1.929}}, "agreement_between_methods": ["The barrier for hopping spans 0.058 eV among these 4 methods, or 14% of their mean size.", "The adsorption energy spans 0.749 eV among these 4 methods, or 34% of their mean size.", "They agree on the sign of each energy that more than one of them gives."], "rates_per_second": {"about": "At 25, 100, 250 and 400 °C, for crossing one copy of that saddle from the site that its barrier counts from, by transition-state theory with no tunnelling or recrossing. Every method takes r²SCAN+rVV10's prefactors, which treat the adatom alone, on a held slab, as a quantum harmonic oscillator. The prefactors haven't been checked against measurements, and an error of 0.1 eV in a barrier changes a rate 49-fold at 25 °C and 5.6-fold at 400 °C.", "hopping, in the easiest direction": {"prefactor": "3.6e12, 3.6e12, 3.6e12, 3.6e12 (from vibrations of 2.7, 2.7 and 4.3 THz at the site, and 2.9 and 3.1 THz across the saddle)", "r²SCAN+rVV10": "4.8e5, 1.2e7, 4.3e8, 3.2e9", "rev-vdW-DF2": "7.1e5, 1.6e7, 5.4e8, 3.8e9", "PBEsol": "1.1e5, 3.4e6, 1.8e8, 1.6e9", "HSE06": "1.0e6, 2.1e7, 6.6e8, 4.5e9", "fastest_over_slowest": "9.6, 6.1, 3.6, 2.7"}}, "routes_in_r²SCAN+rVV10": {"barrier for hopping, in the easiest direction": "Routes of this height span the whole plane. On the corrected potential one of them has 2 moves, of 2.1 and 2.1 Å, and advances by (1.8, 3.2) Å."}, "sites_and_saddles_in_r²SCAN+rVV10": {"lowest site": {"place": "the site above Hf", "nearest_neighbours_A": "3 S at 2.61, 1 Hf at 3.36", "height_over_the_clean_slab's_outermost_atom_A": 1.59, "most_displaced_atom_of_the_slab": "Hf, by 0.33 Å", "adatom's_Bader_charge_e": 1.1, "adatom's_Hirshfeld_moment_muB": 0.02, "cell's_moment_muB": 0.5, "atoms_around_the_adatom_A": "Sn 0.00 0.00 0.00; S 0.00 -2.03 -1.64; S -1.76 1.02 -1.64; S 1.76 1.02 -1.64; Hf 0.00 0.00 -3.36; S 3.61 -2.08 -1.57; S -3.61 -2.08 -1.57; S 0.00 4.17 -1.57"}, "saddle of the hop": {"energy_over_the_lowest_site_eV": 0.407, "place": "0.6 Å from the site above a chalcogen of the lower plane", "nearest_neighbours_A": "2 S at 2.58, 1 S at 3.12, 1 Hf at 3.74", "height_over_the_clean_slab's_outermost_atom_A": 1.76, "most_displaced_atom_of_the_slab": "Hf, by 0.20 Å", "adatom's_Bader_charge_e": 0.97, "adatom's_Hirshfeld_moment_muB": 0.33, "cell's_moment_muB": 1.0, "adatom's_rough_share_of_the_motion_along_the_path": 0.84, "atoms_around_the_adatom_A": "Sn 0.00 0.00 0.00; S 0.49 1.77 -1.81; S -1.28 -1.31 -1.81; S 2.21 -1.28 -1.79; Hf -1.37 0.79 -3.40; S -3.07 1.77 -1.79; Hf 2.36 0.74 -3.36; Hf 0.54 -2.42 -3.36"}, "other site 1": {"energy_over_the_lowest_site_eV": 0.163, "place": "the site above a chalcogen of the lower plane", "nearest_neighbours_A": "3 S at 2.59, 3 Hf at 3.82", "height_over_the_clean_slab's_outermost_atom_A": 1.57, "most_displaced_atom_of_the_slab": "Hf, by 0.16 Å", "adatom's_Bader_charge_e": 1.17, "adatom's_Hirshfeld_moment_muB": 0.0, "cell's_moment_muB": 0.5, "atoms_around_the_adatom_A": "Sn 0.00 0.00 0.00; S 0.00 2.06 -1.57; S 1.79 -1.03 -1.57; S -1.78 -1.03 -1.57; Hf 1.87 1.08 -3.15; Hf 0.00 -2.16 -3.15; Hf -1.87 1.08 -3.15"}}, "clean_surface": {"band_edges_on_a_Γ_centred_3x3_mesh_from_the_vacuum_eV": {"r²SCAN+rVV10": [-6.71, -5.08], "HSE06+D3(BJ)": [-7.02, -4.89]}, "the_same_at_the_k_points_of_the_adatom's_runs,_which_can_miss_the_edges": {"r²SCAN+rVV10": [-6.71, -5.08], "HSE06+D3(BJ)": [-7.02, -4.89]}}, "free_atom": {"moment_muB": {"r²SCAN+rVV10": 2.0, "rev-vdW-DF2": 2.0, "PBEsol": 2.0, "HSE06+D3(BJ)": 2.0}, "has_fractional_occupations_in": ["rev-vdW-DF2", "PBEsol"]}, "notes_on_the_results": {"doubts": ["In r²SCAN+rVV10 the lowest site, saddle of the hop and other site 1 have partly filled or nearly touching levels, so the energy and moment there may depend on the cell and the k-mesh, and no polaron was sought.", "For the lowest site and saddle of the hop, the program warned in HSE06+D3(BJ) of excitonic instability.", "For the lowest site and saddle of the hop, the program warned in HSE06+D3(BJ) that the state's uneven filling of the k-points may be an artefact of exact exchange.", "In HSE06+D3(BJ) the lowest site and saddle of the hop have partly filled or nearly touching levels, so the energy and moment there may depend on the cell and the k-mesh, and no polaron was sought."]}, "run_times": ["r²SCAN+rVV10 scan of a sheet's lattice constant in the DFT code (3 atoms): 15 s on 8 vCPUs (AMD EPYC).", "r²SCAN+rVV10 relaxation of a clean slab (48 atoms): 100 s on 16 vCPUs (AMD EPYC).", "search for sites and paths on the learned potential PET-MAD-S v1.6.0 (49 atoms): 46 s on 8 vCPUs (AMD EPYC).", "r²SCAN+rVV10 single points that steer the search in the DFT code, 4 runs (49 atoms): 66 to 261 s each on 16 vCPUs (AMD EPYC).", "search for sites and paths on the learned potential PET-OMat-S v1.0.0, corrected to the DFT points so far, 6 runs (49 atoms): 45 to 94 s each on 8 vCPUs (AMD EPYC, Intel Xeon).", "r²SCAN+rVV10 points that settle a minimum, and its search for lower states, in the DFT code, 2 runs (49 atoms): 296 to 311 s each on 16 vCPUs (AMD EPYC).", "r²SCAN+rVV10 points that settle a saddle, and its search for lower states, in the DFT code (49 atoms): 394 s on 16 vCPUs (AMD EPYC).", "r²SCAN+rVV10 single point of a clean slab, with the search for lower states, in the DFT code (48 atoms): 96 s on 16 vCPUs (AMD EPYC).", "r²SCAN+rVV10 states of a free atom in the DFT code (1 atoms): 148 s on 8 vCPUs (AMD EPYC).", "r²SCAN+rVV10 single point of a clean slab, for its band edges, in the DFT code (48 atoms): 9 s on one H200.", "r²SCAN+rVV10 single points for the adatom's vibrations in the DFT code, 2 runs (49 atoms): 170 to 185 s each on 16 vCPUs (AMD EPYC).", "rev-vdW-DF2 scan of a sheet's lattice constant in the DFT code (3 atoms): 22 s on 8 vCPUs (AMD EPYC).", "rev-vdW-DF2 relaxation of a clean slab, 2 runs (48 atoms): 21 to 74 s each on 16 vCPUs (AMD EPYC).", "rev-vdW-DF2 single point of a clean slab, with the search for lower states, in the DFT code (48 atoms): 48 s on 16 vCPUs (AMD EPYC).", "rev-vdW-DF2 states of a free atom in the DFT code (1 atoms): 54 s on 8 vCPUs (AMD EPYC).", "rev-vdW-DF2 points that settle a minimum, and its search for lower states, in the DFT code, 2 runs (49 atoms): 198 to 266 s each on 16 vCPUs (AMD EPYC).", "rev-vdW-DF2 points that settle a saddle, and its search for lower states, in the DFT code (49 atoms): 196 s on 16 vCPUs (AMD EPYC).", "PBEsol scan of a sheet's lattice constant in the DFT code (3 atoms): 12 s on 8 vCPUs (AMD EPYC).", "PBEsol relaxation of a clean slab, 2 runs (48 atoms): 11 to 49 s each on 16 vCPUs (AMD EPYC).", "PBEsol single point of a clean slab, with the search for lower states, in the DFT code (48 atoms): 43 s on 16 vCPUs (AMD EPYC).", "PBEsol states of a free atom in the DFT code (1 atoms): 70 s on 8 vCPUs (AMD EPYC).", "PBEsol points that settle a minimum, and its search for lower states, in the DFT code, 2 runs (49 atoms): 144 to 201 s each on 16 vCPUs (AMD EPYC).", "PBEsol points that settle a saddle, and its search for lower states, in the DFT code (49 atoms): 202 s on 16 vCPUs (AMD EPYC).", "HSE06+D3(BJ) single point of a clean slab, with the search for lower states, in the DFT code (48 atoms): 32 s on one H200.", "HSE06+D3(BJ) states of a free atom in the DFT code (1 atoms): 107 s on 8 vCPUs (AMD EPYC).", "HSE06+D3(BJ) single point of a clean slab, for its band edges, in the DFT code (48 atoms): 13 s on one H200.", "HSE06+D3(BJ) single points, with the search for lower states, in the DFT code (49 atoms): 96 s on one H200."]}